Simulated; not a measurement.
{"formula": "MgRhSi", "space_group": "Pnma", "property": "plasma frequency and Fermi velocity", "method": {"name": "r²SCAN", "program": "The DFT code and BoltzTraP2 26.3.1", "known_error": "In our tests on 28 metals, its plasma frequencies missed the measured ones by 13% in the median and were mostly too high, most of all in the magnets Fe and FeSn, at 1.7 and 2.6 times the measured."}, "notes": ["BoltzTraP2 interpolated the bands from 1260 irreducible k-points. The sums over the Fermi surface are at 300 K, without spin–orbit coupling. The plasma frequency is Drude's, unscreened. All electrons are taken to have one mean free path λ, which isn't calculated. Correlations that make electrons heavier are left out."], "structure": {"cell": {"a": 6.574, "b": 4.004, "c": 6.98}, "sites": [["Mg", "4c", 0.0083, 0.25, 0.1738], ["Rh", "4c", 0.1553, 0.25, 0.5521], ["Si", "4c", 0.2951, 0.25, 0.8735]], "relaxed_in": "r²SCAN", "starting_structure": "a calculated one from the Open Quantum Materials Database"}, "values": {"plasma_frequency_eV": 4.39, "rms_fermi_velocity_1e5_m_per_s": 5.55, "resistivity_times_mean_free_path_1e-16_ohm_m2": 14.9, "lowest_plasma_frequency_eV": 3.57, "highest_plasma_frequency_eV": 5.47, "resistivity_times_mean_free_path_along_best_axis_1e-16_ohm_m2": 10.1, "resistivity_times_mean_free_path_along_worst_axis_1e-16_ohm_m2": 19.9}, "ground_state": {"method": "r²SCAN", "program": "dft", "energy_above_hull_meV_per_atom": 0, "magnetic_order": "none"}, "notes_on_the_results": {"notes": ["The plasma frequency is 5.47 eV along b, 3.91 along c and 3.57 along a, with a root mean square of 4.39. On their own k-mesh, these sums have 0.37 states per eV and atom at the Fermi level.", "The resistivity times λ is 10.1 × 10⁻¹⁶ Ω m² along b, 19.3 along c and 19.9 along a, with a harmonic mean of 14.9."]}, "run_times": {"this_property": ["r²SCAN single point with band energies, 7 runs (12 atoms, 224 k-points): from 8 s (bands at 204 k-points) to 24 s (bands at 1,260 k-points) on 16 vCPUs (AMD EPYC), summing to 97 s.", "BoltzTraP2, band interpolation and Boltzmann transport, 4 runs (12 atoms, 5 bands): from 4 s (81 irreducible k-points) to 10 s (1,260 irreducible k-points) on 4 vCPUs (Intel Xeon), summing to 27 s.", "Together these used 28 vCPU-minutes."]}}